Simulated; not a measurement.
{"step": "RuO4* → RuO3* + O*", "covered_by": "CH3CH(CH2)CH3*, 3 in the cell, or 2.8 a nm²", "abbreviations": {"CH3CH(CH2)CH3": "isobutyl, C4H9"}, "face": "RuAl(100)", "about": "Part of a network of reactions for the thermal atomic layer deposition of RuAl on itself. The slab was cut from the crystal at rev-vdW-DF2's lattice (a = 2.993 Å), and is 8.8 Å thick, with its lowest 57% of atoms held and Al outermost. In rev-vdW-DF2 it had the lowest surface energy of 8 endings of 5 low-index faces that aren't polar, each in its smallest cell, at chemical potentials midway between those of the film's equilibria with its two neighbouring solids. In rev-vdW-DF2's tests of this slab with Cl, CO and an adatom, a finer k-mesh than the energies' moved an energy of adsorption by up to 0.02 eV (0.9%), a wider cell (where the site was the same) by 0.02 eV (0.9%), and more held layers by 0.02 eV (1.2%), where the percentages are of those energies' mean size.", "method": "Plane-wave PAW DFT in our DFT code. rev-vdW-DF2 made the structures and vibrations, from starts that learned potentials proposed, and r²SCAN+rVV10, optB88-vdW and RPBE are single points on those structures. optB88-vdW is close kin to rev-vdW-DF2, so their agreement shows little. RPBE has no dispersion, so it binds large fragments too weakly, to the slab and to each other. A star marks what is adsorbed. Energies are electronic, with no zero-point energy unless they say so. PET-MAD ran with D3 dispersion. The slab is Al48Ru36, with its lowest 48 atoms held, in a cell of 1.07 nm² by 27.5 Å, with a dipole correction. Its k-mesh is 2×2 shifted for structures and 3×3 for energies, which are extrapolated from a Gaussian smearing of 0.2 eV. Each energy had a search for lower electronic states. rev-vdW-DF2's also tested for a magnet, and the other methods have spin only where it found one. In a bond or a structure the slab's atoms are marked (s) and the layer's (l), and z is from the slab's highest atom under the layer alone. Atoms count as bonded within 1.22 times the sum of their covalent radii plus 0.1 Å, and hollows of different stacking aren't told apart. Wavenumbers are with the slab held still, so by the reduced mass the stretch of a bond to one of its atoms is too low, by up to about half where that atom is much the lighter. The layer is held still too, so the stretch of a heavy atom's bond to one of its light atoms can be several times too low. The layer's copies are spectators, and whatever the equation names is added to them. Every structure has that same count, which stay whole on the slab but are arranged anew, and its energy is taken against the layer alone, as its own search arranged it, which needn't be the lowest way. What is added can squeeze the spectators into the rest of a small cell, which can cost more than on a wide face at this coverage. Only a metal atom that is added, bare or in a complex, may bond to spectators, and not if one of its ligands is their like. Any other bond to one counts as another species, and so as another step. Whether such a layer would form, or last at a process's temperature, isn't tested here. Each reactant and product is at its lowest found, in a cell of its own with the whole layer. But RuO4* was sought by landing the free molecule, so a lower form may lie behind a barrier. A path may pass through such a form, and the values still count from the given one.", "the_layer_alone_in_rev-vdW-DF2": {"copies_by_their_bonds": {"C to 1 Al": 3}}, "search": "The learned potential PET-MAD began 18 scans and 40 guesses with the bonds half made, tried tops in 64 further arrangements of the spectators, and refined the lowest. DFT tried 3 of its lowest paths, and a lower one may exist. Moves between sites, of the spectators too, are taken to be faster than the step.", "known_errors": ["Against 15 barriers of small molecules on Ru, Rh, Ir and NiAl, derived from measurements (three are those of functionals that match molecular beams, one of them RPBE), the mean absolute error was 0.41 eV (46% of the mean size) in rev-vdW-DF2, 0.50 (55%) in r²SCAN+rVV10, 0.35 (39%) in optB88-vdW and 0.16 (18%) in RPBE. On average rev-vdW-DF2 put the 7 from the gas 0.56 eV (77%) too low, the 5 splittings on the surface 0.29 eV (31%) too low and the 3 recombinations 0.28 eV (22%) too high. In rev-vdW-DF2, 29 differences between them of over 0.2 eV (0.87 on average) were 58% off, and 86% had the right sign. So rev-vdW-DF2 missed our pass mark (0.2 eV and 25%, with differences under 50% off and 85% right in sign). RPBE met it. Trends between faces are barely tested. No measured case had a halogen, a precursor or a large ligand, or was on Mo or a silicide.", "In all 26 whole reactions that were checked against tabulated enthalpies (of metal halides, carbonyls and RuO₄), all four methods put the way from the gaseous precursor to the film too far uphill, by a mean 1.6 to 1.9 eV a molecule (47% to 57% of the mean size). Their spread doesn't show this error, and how it's shared among the steps is unknown.", "That check is of clean faces. Among spectators only two values were checked, water's binding among O on Ru and CO's barrier to burning among O on Rh (with 0.44 of a layer, against the measured 0.5), and the mean absolute error was 0.18 eV (20% of the mean size) in rev-vdW-DF2, 0.33 (37%) in r²SCAN+rVV10, 0.18 (21%) in optB88-vdW and 0.27 (30%) in RPBE. These are too few for a pass.", "A lower arrangement may exist. A fragment that is no step's reactant has seldom had such a start.", "Of 161 random states and tops on covered faces, a search twice as long from another seed found one lower by over 0.1 eV for 29 (18%), by 1.12 eV at most, and only a higher one for 25. It found one for 1 of the 2 that had none.", "In 14 random cases with no spin in the narrower cells, VASP's r²SCAN+rVV10 gave the saddles' heights over their two ends within 0.008 eV of this program's on average (1.0% of their mean size), and 0.04 eV at worst."], "outcome": "On the lowest proposed path DFT found no saddle, and its products relaxed straight back to the reactants. The path may rise further, so the barrier is a lower bound for it. The top is no stationary point: DFT relaxed it with its reacting coordinates held where PET-MAD's path was highest, and with springs on any other bond within the adsorbate that was about to part.", "top_above_the_reactants_eV": {"covered": {"rev-vdW-DF2": 0.69, "r²SCAN+rVV10": 0.67, "optB88-vdW": 0.86, "RPBE": 0.83, "range": "0.19 eV, 25% of their mean size (0.19 eV without RPBE)"}, "clean": {"rev-vdW-DF2": 0.74, "r²SCAN+rVV10": 0.77, "optB88-vdW": 0.76, "RPBE": 0.73}}, "top_above_the_free_molecule_eV": {"covered": {"rev-vdW-DF2": -6.71, "r²SCAN+rVV10": -7.26, "optB88-vdW": -7.05, "RPBE": -4.4, "range": "2.86 eV, 45% of their mean size (0.55 eV without RPBE)", "signs": "agree"}, "clean": {"rev-vdW-DF2": -7.13, "r²SCAN+rVV10": -7.52, "optB88-vdW": -7.58, "RPBE": -5.51}}, "entrance": "PET-MAD pressed the molecule through the layer onto the slab and lifted it off in several ways, and DFT relaxed only the highest point of the lowest one or two, with the height of its centre held and springs that keep its bonds from stretching far, which can raise it. A point whose layer then moved by over 0.8 Å is passed over, so the easiest way in may be lower. It lay 5.9 Å from the slab, and at -0.54 eV against the free molecule in rev-vdW-DF2. So no clear barrier over the gas was seen, but the potential may hide one further in. The layer moved by up to 0.7 Å in that relaxation, so a point further in may lie higher.", "rates": {"about": "By transition-state theory, at kT/h over the highest in free energy of the top and the two sides, with no tunnelling, diffusion or count of equivalent paths. Where two fragments meet, a constant is per site, and is to be multiplied by both coverages. The adsorbate's atoms vibrate harmonically on a rigid slab, with imaginary modes and those under 50 cm⁻¹ raised to that, which understates the entropy of what is loosely bound. They leave out the layer's own vibrations and the entropy of its arrangements. The products apart have no energy here, so no rise to them is counted.", "°C": [200, 300, 400], "forward": {"rev-vdW-DF2_zero_point_change_to_the_top_eV": -0.04, "rev-vdW-DF2_prefactor_over_the_top_at_300_°C_per_s": "1.3e+13", "log10_rate_constant_per_s": {"rev-vdW-DF2": [6.1, 7.4, 8.3], "r²SCAN+rVV10": [6.4, 7.6, 8.4], "optB88-vdW": [4.4, 6.0, 7.1], "RPBE": [4.6, 6.1, 7.2], "range": [2.0, 1.6, 1.3], "range_without_RPBE": [2.0, 1.6, 1.3]}}, "from_the_gas": {"about": "Of an ideal gas that is trapped at every collision, and then either leaves or takes this step, on 15 sites a nm². It assumes a free way to where the path begins, which may be a ready hole in the layer, so the real chance may be orders of magnitude lower.", "collisions_per_site_and_s_at_10_Pa": [6300.0, 5700.0, 5300.0], "log10_chance_per_collision_if_the_way_in_is_free": {"rev-vdW-DF2": [0.0, 0.0, 0.0], "r²SCAN+rVV10": [0.0, 0.0, 0.0], "optB88-vdW": [0.0, 0.0, 0.0], "RPBE": [0.0, 0.0, 0.0], "range": [0.0, 0.0, 0.0], "range_without_RPBE": [0.0, 0.0, 0.0]}}}, "in_rev-vdW-DF2": {"apart": {"RuO4*": "Ru to 2 Al and 2 Ru; O to 2 Al (×4)"}, "along_the_path": {"before": {"eV_against_the_top_on_the_structures_mesh": -0.14, "parting_Ru1–O3_Å": 2.58, "bonded": "Ru to 4 Al and 1 Ru; O to 2 Al (×4)"}, "top": {"eV_against_the_top_on_the_structures_mesh": 0.0, "parting_Ru1–O3_Å": 2.27, "bonded": "Ru to 4 Al and 1 Ru; O to 2 Al (×3); O to 2 Al and 1 Ru"}}, "at_the_top": {"bonds_to_the_slab_Å": {"Ru1–Al(s)": [2.44, 2.44, 2.51, 2.55], "Ru1–Ru(s)": [2.64], "O2–Al(s)": [1.89, 1.94], "O3–Al(s)": [1.82, 2.4], "O3–Ru(s)": [2.39], "O4–Al(s)": [1.86, 1.93], "O5–Al(s)": [1.89, 1.92]}, "own_bonds_Å": {"Ru1–O2": 2.05, "Ru1–O3": 2.27, "Ru1–O4": 2.06, "Ru1–O5": 2.0}, "bader_charge_e": -5.2, "bader_charges_e": {"Ru1": 0.33, "O2": -1.4, "O3": -1.36, "O4": -1.4, "O5": -1.36}, "work_function_eV": {"the_layer_alone": 3.69, "with_it": 4.33}, "wavenumbers_cm-1": "53i 143 187 211 233 270 289 326 362 421 446 485 515 537 549", "to_the_nearest_spectators_Å": ["O5–H(l) 2.55", "O3–C(l) 3.06", "O4–C(l) 3.06"], "structure_Å": "Ru1 0.00 0.00 1.05; O2 -0.96 -1.80 1.01; O3 -2.04 0.93 0.70; O4 1.26 1.63 1.06; O5 1.70 -1.04 1.14; Ru(s) 0.23 -0.09 -1.58; Al(s) -0.07 2.12 -0.15; Al(s) -2.03 -0.71 -0.10; Al(s) 0.66 -2.19 0.02; Al(s) 2.33 0.38 0.06; Ru(s) -2.18 1.55 -1.60; Al(s) -4.24 1.12 -0.25; H(l) 3.90 -1.06 2.44; C(l) -2.68 3.62 2.02; C(l) 3.83 2.98 2.01"}}, "doubts": ["Some of these results are doubtful; see the notes after them."], "notes_on_the_results": {"doubts": ["RuO4*, with the layer, moves an atom of the slab by about 0.77 Å, so it doesn't simply lie on the face as that was cut.", "RuO4* on the clean face moves an atom of the slab by 0.77 Å, so it doesn't simply lie on the face as that was cut."]}, "run_times": ["a search for a fragment's layers with the learned potential PET-MAD (201 atoms): 7,344 s on 16 vCPUs (AMD EPYC).", "anneals by molecular dynamics, and relaxations with a learned potential, and not DFT (123 atoms): 95 s on one shared H100.", "relaxations with a learned potential, and not DFT (123 atoms): 2 s on one shared H100.", "rev-vdW-DF2 relaxation of a slab in our DFT code, 5 runs (123 atoms): 159 to 496 s each on 16 vCPUs (AMD EPYC).", "rev-vdW-DF2 single point on a slab in our DFT code, with a search for lower electronic states, 3 runs (123 to 128 atoms): 203 to 386 s each on 16 vCPUs (AMD EPYC, Intel Xeon).", "a search for a fragment's poses with the learned potential PET-MAD (89 atoms): 715 s on 16 vCPUs (AMD EPYC).", "a search for a step's saddles with the learned potential PET-MAD, 2 runs (89 to 128 atoms): 744 to 2,477 s each on 16 vCPUs (AMD EPYC, Intel Xeon).", "a search for a fragment's poses among spectators with the learned potential PET-MAD (128 atoms): 1,568 s on 16 vCPUs (Intel Xeon).", "rev-vdW-DF2 search for a saddle and its ends in our DFT code, with the learned potential PET-MAD choosing the steps (128 atoms): 1,852 s on 16 vCPUs (AMD EPYC).", "r²SCAN+rVV10 single point on a slab in our DFT code, with a search for lower electronic states, 2 runs (123 to 128 atoms): 146 to 510 s each on 16 vCPUs (AMD EPYC, Intel Xeon).", "optB88-vdW single point on a slab in our DFT code, with a search for lower electronic states, 2 runs (123 to 128 atoms): 72 to 98 s each on 16 vCPUs (AMD EPYC).", "RPBE single point on a slab in our DFT code, with a search for lower electronic states, 2 runs (123 to 128 atoms): 57 to 70 s each on 16 vCPUs (AMD EPYC).", "rev-vdW-DF2 force constants of an adsorbate by finite differences in our DFT code (128 atoms): 560 s on 16 vCPUs (AMD EPYC)."]}